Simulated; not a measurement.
{"formula": "Y2FeSi", "space_group": "Amm2", "property": "relaxed structure and formation energy", "method": {"name": "r²SCAN", "program": "dft", "known_error": "On magnetic metals in our tests, it missed measured formation enthalpies by 0.08 eV per atom and volumes by 2% on average. Its competing phases and elements may have used any of our builds. Put on one zero, their energies agreed within 0.13 meV per atom in nine of ten, but about one magnetic run in fifty ended in another state."}, "notes": ["A learned potential took the relaxation's first steps, and DFT finished it. No distortion of lower symmetry was looked for, except any that an order of spins or orbitals brings, so the crystal may be unstable against one.", "The hull is built from a list of measured and predicted phases of these elements, in the same method. Most of those were relaxed by a learned potential and then loosely by DFT, which in a few left the potential's cell as it was.", "In our tests the cohesive energies of 22 transition metals missed by 0.4 eV per atom on average, and a compound carries its elements' errors in proportion.", "The states at the Fermi level are averaged over about 0.1 eV.", "A label such as Y1 counts that element's sites, in the structure's order.", "The formation energy is relative to hcp Y (ferromagnetic in r²SCAN, unlike the real metal; the moments lower that metal by about 40 meV per Y atom), ferromagnetic bcc Fe and diamond Si.", "Our list of phases has no other structure of this formula, so none was compared.", "r²SCAN puts the magnetic metals Cr, Fe and Co too low in energy beside many of their compounds, so one that has been made can seem unstable, most of all where that element is among its competing phases. In our tests, the formation energies of CoSb, Co₂P, Zr₂Co, HfCo₂, FeGe, FeSi and Cr₃Si lay about 0.1 to 0.2 eV per atom above measured ones, but those of Pt's alloys with Cr or Fe (CrPt₃, FePt, FePt₃ and Fe₃Pt) lay about as far below.", "r²SCAN can give a metal moments that are too large, or that the real one lacks, and can choose the wrong order."], "structure": {"cell": {"a": 4.071, "b": 4.027, "c": 10.883}, "sites": [["Y", "2a", 0, 0, 0], ["Y", "2b", 0.5, 0, 0.2854], ["Fe", "2a", 0, 0, 0.7037], ["Si", "2b", 0.5, 0, 0.5761]], "relaxed_in": "r²SCAN", "before_relaxation": {"source": "a calculated one from the Alexandria database", "space_group": "Amm2", "cell": {"a": 4.047, "b": 4.013, "c": 10.746}, "sites": [["Y", "2a", 0, 0, 0], ["Y", "2b", 0.5, 0, 0.2853], ["Fe", "2a", 0, 0, 0.7045], ["Si", "2b", 0.5, 0, 0.5791]]}}, "values": {"formation_energy_eV_per_atom": -0.428, "energy_above_hull_meV_per_atom": 100, "cohesive_energy_eV_per_atom": 4.82, "band_gap_eV": 0.0, "states_at_fermi_level_per_eV_per_atom": 0.17, "unenhanced_sommerfeld_coefficient_mJ_per_K2_per_mol_of_atoms": 0.41, "density_g_per_cm3": 4.87, "volume_Å3_per_atom": 22.3, "magnetic_order": "ferromagnetic", "kind_of_order_is_decided_in_this_method": true, "net_moment_μB_per_formula_unit": 2.0, "dimensions_of_bonding": 3, "is_polar": true, "nearest_neighbours_Å": {"Fe–Si": 2.46, "Y–Si": 2.98, "Y–Fe": 2.99}, "neighbours": {"Y1": "4 Si at 2.98 Å, 3 Fe (2 at 2.99 and 1 at 3.22 Å) and 6 Y (4 at 3.69 and 2 at 3.71 Å)", "Y2": "4 Fe at 3.00 Å, 3 Si (2 at 3.04 and 1 at 3.16 Å) and 6 Y (4 at 3.69 and 2 at 3.71 Å)", "Fe": "2 Si at 2.46 Å (111° apart) and 7 Y (2 at 2.99, 4 at 3.00 and 1 at 3.22 Å)", "Si": "2 Fe at 2.46 Å (111° apart) and 7 Y (4 at 2.98, 2 at 3.04 and 1 at 3.16 Å)"}, "lowest_mixture_of_other_formulas": [{"formula": "Y5Si3", "space_group": "P6_3/mcm", "share_of_atoms": 0.667, "formation_energy_eV_per_atom": -0.784, "structure_is_from": "the Materials Project"}, {"formula": "Y6Fe23", "space_group": "Fm-3m", "share_of_atoms": 0.315, "formation_energy_eV_per_atom": -0.017, "structure_is_from": "the Materials Project"}, {"formula": "Y", "share_of_atoms": 0.018}], "energy_above_that_mixture_meV_per_atom": 100}, "notes_on_the_results": {"notes": ["It has no gap, as the valence and conduction bands overlap, by at least 0.39 eV."]}, "run_times": {"relaxation_and_ground_state": ["The learned potential PET-OMat, first guess at the structure, which DFT may not use (4 atoms): 12 s on 4 vCPUs (AMD EPYC).", "r²SCAN single point, 11 runs: from 9 s (4 atoms, 420 k-points, light settings) to 56 s (8 atoms, 288 k-points, spin-polarised, light settings) on 4 vCPUs (Intel Xeon), summing to 4.7 min.", "r²SCAN single point, 3 runs (spin-polarised): from 9 s (8 atoms, 270 k-points, light settings) to 15 s (8 atoms, 486 k-points) on 16 vCPUs (AMD EPYC), summing to 37 s.", "r²SCAN relaxation, 3 runs (spin-polarised): from 8 s (4 atoms, 480 k-points, 6 steps) to 25 s (4 atoms, 2,304 k-points, 5 steps) on 16 vCPUs, summing to 50 s.", "r²SCAN single point with band energies, 5 runs (4 atoms, 2,304 k-points, spin-polarised): from 13 s (bands at 7 k-points) to 34 s (bands at 693 k-points) on 16 vCPUs, summing to 1.9 min.", "Together these used 73 vCPU-minutes."]}}